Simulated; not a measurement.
{"material": "Mo₀.₅W₀.₅S₂ on PtTeSe", "family": "stacked monolayers of transition-metal dichalcogenides", "design": {"first": "PtTeSe", "second": "Mo0.5W0.5S2"}, "what": "The band offsets of one monolayer on another. The barrier for an electron is the second sheet's conduction edge less the first's, and for a hole the first's valence edge less the second's. Where a sheet's two faces are of different elements, the one named last faces the other sheet. A polar sheet's free structure may be given either way up. No sheet's stability was tested. Structures are Cartesian, in Å.", "method": "Each free sheet is relaxed in r²SCAN+rVV10 within its structure type, after a rough relaxation in PBEsol. Its band edges against the vacuum are HSE06's, with r²SCAN's shift by spin–orbit coupling. A slightly strained common cell, relaxed in r²SCAN+rVV10, adds the dipole that joining makes. It stands for a twisted or incommensurate stack, on which the spacing and binding depend. The sheets' mixing of states and screening of each other are left out, as are excitons, and an alloy is one ordered cell. All is in VASP, without spin polarisation.", "check_against_measurements": {"summary": "Five measured barriers for electrons, all between dichalcogenides of Mo, W or Pt, were missed by 0.07 eV on average, and the difference between two that share a sheet by 0.13 eV, against 0.29 for predicting no change. Three are differences of excitons' energies that neglect their binding, so are probably too small (Baranowski 2017, Catanzaro 2023, Zhao 2024), one is converted from a valence offset (Li 2021, with Goryca 2019's gaps), and the only one from tunnelling spectra was missed by 0.26 eV (Zhang 2025). No polar sheet, no sheet of Zr, Hf or Pd, and no gap or binding energy was checked.", "properties": {"barrier for electrons": {"bar": "missed, with only five measured junctions and four independent changes, where it asks for six of each (their error in a change was 0.13 eV, against 0.29 for predicting none)", "least_change_taken_as_resolved": "0.3 eV"}}, "failed": {"barrier for holes": "an error in a change of 1.12 eV, against a bar of 0.35 and 1.07 for predicting no change, mostly through three doubtful measurements among nine"}}, "first": {"name": "PtTeSe", "formula": "PtTeSe", "structure_type": "octahedra, like CdI₂", "edges_against_the_facing_vacuum_eV": {"r2SCAN": {"valence": -5.848, "conduction": -4.722}, "HSE06": {"valence": -5.997, "conduction": -4.565}, "HSE06_with_spin_orbit_shift": {"valence": -5.727, "conduction": -4.596}}, "edges_in_this_cell's_zone": ["Γ", "0.82 Å⁻¹ from Γ"], "gap_eV": 1.131, "least_direct_gap_eV": 1.656, "vacuum_rise_from_far_to_facing_side_eV": 0.883, "before_relaxing": {"symbols": ["Se", "Pt", "Te"], "cell": [[3.6608, 0.0, 0.0], [-1.8304, 3.170346, 0.0], [0.0, 0.0, 17.188142]], "positions": [[-0.0, 2.113564, 7.0], [0.0, 0.0, 8.444454], [1.8304, 1.056782, 10.188142]]}, "relaxed": {"symbols": ["Se", "Pt", "Te"], "cell": [[3.832608, 0.0, 0.0], [-1.916304, 3.319136, 0.0], [0.0, 0.0, 16.727501]], "positions": [[-0.0, 2.212757, 7.0], [-0.0, 0.0, 8.309944], [1.916304, 1.106379, 9.727501]]}}, "second": {"name": "Mo0.5W0.5S2", "formula": "MoWS4", "structure_type": "trigonal prisms, with the metals ordered in a 2×2 cell", "edges_against_the_facing_vacuum_eV": {"r2SCAN": {"valence": -6.015, "conduction": -4.175}, "HSE06": {"valence": -6.237, "conduction": -4.026}, "HSE06_with_spin_orbit_shift": {"valence": -6.098, "conduction": -4.047}}, "edges_in_this_cell's_zone": ["K", "K"], "gap_eV": 2.051, "least_direct_gap_eV": 2.051, "vacuum_rise_from_far_to_facing_side_eV": 0.0, "before_relaxing": {"symbols": ["S", "Mo", "S", "S", "Mo", "S", "S", "W", "S", "S", "W", "S"], "cell": [[6.3142, 0.0, 0.0], [-3.1571, 5.468258, 0.0], [0.0, 0.0, 17.153204]], "positions": [[-0.0, 1.822753, 7.0], [0.0, 0.0, 8.576602], [-0.0, 1.822753, 10.153204], [-1.57855, 4.556881, 7.0], [-1.57855, 2.734129, 8.576602], [-1.57855, 4.556881, 10.153204], [3.1571, 1.822753, 7.0], [3.1571, 0.0, 8.576602], [3.1571, 1.822753, 10.153204], [1.57855, 4.556881, 7.0], [1.57855, 2.734129, 8.576602], [1.57855, 4.556881, 10.153204]]}, "relaxed": {"symbols": ["S", "Mo", "S", "S", "Mo", "S", "S", "W", "S", "S", "W", "S"], "cell": [[6.349885, 0.000298, 0.0], [-3.174685, 5.498715, 0.0], [0.0, 0.0, 17.119215]], "positions": [[0.002468, 1.83433, 7.0], [0.004849, 0.0028, 8.559608], [0.002468, 1.83433, 10.119215], [-1.584874, 4.583688, 7.0], [-1.582493, 2.752157, 8.559608], [-1.584874, 4.583688, 10.119215], [3.172849, 1.831845, 7.001734], [-0.004997, 5.49583, 8.559608], [3.172849, 1.831845, 10.117481], [1.585507, 4.581203, 7.001734], [1.582345, 2.746472, 8.559608], [1.585507, 4.581203, 10.117481]]}}, "alignment": "type I, with both carriers lowest in PtTeSe", "barriers_from_first_into_second_eV": {"electron": 0.514, "hole": 0.406}, "stack": {"principal_strains": [[0.0028, 0.0028], [-0.0028, -0.0028]], "spacing_A": 3.387, "rigid_binding_meV_per_A2": 16.11, "rise_of_second_sheet_by_the_dipole_eV": -0.035, "before_relaxing": {"symbols": ["Se", "Pt", "Te", "Se", "Pt", "Te", "Se", "Pt", "Te", "Se", "Pt", "Te", "Se", "Pt", "Te", "Se", "Pt", "Te", "Se", "Pt", "Te", "Se", "Pt", "Te", "Se", "Pt", "Te", "Se", "Pt", "Te", "Se", "Pt", "Te", "Se", "Pt", "Te", "Se", "Pt", "Te", "Se", "Pt", "Te", "Se", "Pt", "Te", "Se", "Pt", "Te", "Se", "Pt", "Te", "Se", "Pt", "Te", "Se", "Pt", "Te", "S", "Mo", "S", "S", "Mo", "S", "S", "W", "S", "S", "W", "S", "S", "Mo", "S", "S", "Mo", "S", "S", "W", "S", "S", "W", "S", "S", "Mo", "S", "S", "Mo", "S", "S", "W", "S", "S", "W", "S", "S", "Mo", "S", "S", "Mo", "S", "S", "W", "S", "S", "W", "S", "S", "Mo", "S", "S", "Mo", "S", "S", "W", "S", "S", "W", "S", "S", "Mo", "S", "S", "Mo", "S", "S", "W", "S", "S", "W", "S", "S", "Mo", "S", "S", "Mo", "S", "S", "W", "S", "S", "W", "S"], "cell": [[16.753346, 0.0, 0.0], [8.376966, 14.508089, 0.0], [0.0, 0.0, 23.185716]], "positions": [[14.989918, 4.072446, 9.727501], [17.1943, 3.817918, 8.417557], [16.312586, 5.854141, 7.0], [11.462867, 2.545279, 9.727501], [13.667249, 2.290751, 8.417557], [12.785535, 4.326974, 7.0], [7.935816, 1.018111, 9.727501], [10.140198, 0.763584, 8.417557], [9.258484, 2.799807, 7.0], [18.957924, 9.417532, 9.727501], [21.162306, 9.163004, 8.417557], [20.280592, 11.199227, 7.0], [15.430873, 7.890364, 9.727501], [17.635255, 7.635837, 8.417557], [16.753541, 9.67206, 7.0], [11.903822, 6.363197, 9.727501], [14.108204, 6.108669, 8.417557], [13.22649, 8.144892, 7.0], [8.376771, 4.83603, 9.727501], [10.581153, 4.581502, 8.417557], [9.699439, 6.617725, 7.0], [4.84972, 3.308862, 9.727501], [7.054102, 3.054335, 8.417557], [6.172388, 5.090558, 7.0], [1.322669, 1.781695, 9.727501], [3.527051, 1.527167, 8.417557], [2.645337, 3.56339, 7.0], [14.548964, 0.254528, 9.727501], [0.0, 0.0, 8.417557], [15.871631, 2.036223, 7.0], [19.398879, 13.23545, 9.727501], [21.603261, 12.980922, 8.417557], [12.34458, 0.509056, 7.0], [15.871828, 11.708283, 9.727501], [18.07621, 11.453755, 8.417557], [17.194495, 13.489978, 7.0], [12.344777, 10.181115, 9.727501], [14.549159, 9.926587, 8.417557], [13.667444, 11.962811, 7.0], [8.817726, 8.653948, 9.727501], [11.022108, 8.39942, 8.417557], [10.140393, 10.435643, 7.0], [5.290675, 7.126781, 9.727501], [7.495057, 6.872253, 8.417557], [6.613342, 8.908476, 7.0], [18.516969, 5.599613, 9.727501], [3.968006, 5.345086, 8.417557], [19.839637, 7.381309, 7.0], [12.785731, 13.999034, 9.727501], [14.990113, 13.744506, 8.417557], [5.731433, 1.272639, 7.0], [9.25868, 12.471866, 9.727501], [11.463062, 12.217338, 8.417557], [10.581348, 14.253562, 7.0], [22.484975, 10.944699, 9.727501], [7.936011, 10.690171, 8.417557], [23.807643, 12.726394, 7.0], [20.052496, 8.805249, 16.185716], [20.648075, 10.531865, 14.626108], [20.052496, 8.805249, 13.066501], [3.89742, 5.696373, 16.185716], [21.246345, 7.42299, 14.626108], [3.89742, 5.696373, 13.066501], [17.066005, 9.842534, 16.183982], [18.864393, 5.352604, 14.626108], [17.066005, 9.842534, 13.068235], [17.664276, 6.733658, 16.183982], [18.266123, 8.461481, 14.626108], [17.664276, 6.733658, 13.068235], [14.0692, 10.877833, 16.185716], [14.664779, 12.60445, 14.626108], [14.0692, 10.877833, 13.066501], [14.66747, 7.768957, 16.185716], [15.26305, 9.495574, 14.626108], [14.66747, 7.768957, 13.066501], [11.08271, 11.915118, 16.183982], [12.881097, 7.425188, 14.626108], [11.08271, 11.915118, 13.068235], [11.68098, 8.806242, 16.183982], [12.282827, 10.534065, 14.626108], [11.68098, 8.806242, 13.068235], [15.265742, 4.660081, 16.185716], [15.861321, 6.386697, 14.626108], [15.265742, 4.660081, 13.066501], [15.864012, 1.551204, 16.185716], [16.459592, 3.277821, 14.626108], [15.864012, 1.551204, 13.066501], [12.279251, 5.697366, 16.183982], [14.077639, 1.207436, 14.626108], [12.279251, 5.697366, 13.068235], [12.877522, 2.588489, 16.183982], [13.479369, 4.316312, 14.626108], [12.877522, 2.588489, 13.068235], [9.282446, 6.732665, 16.185716], [9.878025, 8.459281, 14.626108], [9.282446, 6.732665, 13.066501], [9.880716, 3.623788, 16.185716], [10.476296, 5.350406, 14.626108], [9.880716, 3.623788, 13.066501], [6.295956, 7.76995, 16.183982], [8.094343, 3.28002, 14.626108], [6.295956, 7.76995, 13.068235], [6.894226, 4.661073, 16.183982], [7.496073, 6.388897, 14.626108], [6.894226, 4.661073, 13.068235], [10.478988, 0.514912, 16.185716], [11.074567, 2.241529, 14.626108], [10.478988, 0.514912, 13.066501], [19.454224, 11.914125, 16.185716], [20.049803, 13.640742, 14.626108], [19.454224, 11.914125, 13.066501], [7.492498, 1.552197, 16.183982], [17.667851, 11.570357, 14.626108], [7.492498, 1.552197, 13.068235], [16.467734, 12.95141, 16.183982], [8.692615, 0.171144, 14.626108], [16.467734, 12.95141, 13.068235], [4.495692, 2.587497, 16.185716], [5.091271, 4.314113, 14.626108], [4.495692, 2.587497, 13.066501], [13.470928, 13.986709, 16.185716], [5.689542, 1.205237, 14.626108], [13.470928, 13.986709, 13.066501], [18.262547, 3.624782, 16.183982], [11.684555, 13.642941, 14.626108], [18.262547, 3.624782, 13.068235], [2.107472, 0.515905, 16.183982], [2.709319, 2.243728, 14.626108], [2.107472, 0.515905, 13.068235], [8.085904, 12.950418, 16.185716], [25.434829, 14.677034, 14.626108], [8.085904, 12.950418, 13.066501], [8.684174, 9.841541, 16.185716], [9.279754, 11.568158, 14.626108], [8.684174, 9.841541, 13.066501], [21.852759, 13.987703, 16.183982], [6.897801, 9.497773, 14.626108], [21.852759, 13.987703, 13.068235], [22.45103, 10.878826, 16.183982], [23.052877, 12.606649, 14.626108], [22.45103, 10.878826, 13.068235]]}, "relaxed": {"symbols": ["Se", "Pt", "Te", "Se", "Pt", "Te", "Se", "Pt", "Te", "Se", "Pt", "Te", "Se", "Pt", "Te", "Se", "Pt", "Te", "Se", "Pt", "Te", "Se", "Pt", "Te", "Se", "Pt", "Te", "Se", "Pt", "Te", "Se", "Pt", "Te", "Se", "Pt", "Te", "Se", "Pt", "Te", "Se", "Pt", "Te", "Se", "Pt", "Te", "Se", "Pt", "Te", "Se", "Pt", "Te", "Se", "Pt", "Te", "Se", "Pt", "Te", "S", "Mo", "S", "S", "Mo", "S", "S", "W", "S", "S", "W", "S", "S", "Mo", "S", "S", "Mo", "S", "S", "W", "S", "S", "W", "S", "S", "Mo", "S", "S", "Mo", "S", "S", "W", "S", "S", "W", "S", "S", "Mo", "S", "S", "Mo", "S", "S", "W", "S", "S", "W", "S", "S", "Mo", "S", "S", "Mo", "S", "S", "W", "S", "S", "W", "S", "S", "Mo", "S", "S", "Mo", "S", "S", "W", "S", "S", "W", "S", "S", "Mo", "S", "S", "Mo", "S", "S", "W", "S", "S", "W", "S"], "cell": [[16.753346, 0.0, 0.0], [8.376966, 14.508089, 0.0], [0.0, 0.0, 23.233779]], "positions": [[14.986045, 4.066417, 9.714523], [17.19464, 3.817444, 8.415562], [16.313053, 5.854818, 7.00239], [11.460044, 2.544047, 9.720943], [13.666836, 2.290302, 8.414462], [12.785567, 4.326941, 7.002355], [7.941061, 1.01333, 9.714001], [10.140046, 0.763596, 8.412061], [9.258887, 2.800881, 7.001364], [18.955858, 9.419896, 9.720256], [21.161224, 9.162337, 8.41417], [20.279593, 11.199681, 7.00294], [15.438016, 7.890547, 9.715143], [17.635603, 7.636147, 8.414397], [16.753768, 9.672303, 7.002923], [11.900367, 6.370197, 9.714635], [14.108109, 6.109126, 8.414594], [13.225984, 8.144588, 7.001871], [8.380027, 4.836058, 9.721989], [10.580213, 4.581602, 8.415645], [9.698582, 6.61779, 7.00285], [4.85213, 3.315445, 9.715336], [7.054854, 3.054959, 8.415452], [6.172704, 5.089804, 7.001955], [1.320649, 1.784378, 9.721338], [3.526238, 1.527448, 8.415623], [2.644146, 3.563319, 7.001307], [14.55103, 0.254893, 9.720561], [-0.000136, 0.000303, 8.416521], [15.871508, 2.035851, 7.003038], [19.398131, 13.240524, 9.721021], [21.603188, 12.981577, 8.41469], [12.34448, 0.508597, 7.0], [15.869372, 11.704739, 9.720821], [18.075522, 11.453636, 8.417028], [17.193719, 13.489955, 7.002122], [12.344402, 10.182801, 9.722189], [14.549334, 9.926824, 8.415292], [13.667697, 11.961583, 7.001597], [8.817419, 8.650216, 9.719477], [11.022038, 8.399069, 8.413406], [10.140039, 10.436251, 7.000177], [5.285488, 7.123014, 9.719188], [7.495023, 6.871623, 8.416861], [6.61329, 8.907839, 7.002865], [18.519903, 5.597939, 9.721747], [3.968249, 5.345679, 8.411984], [19.839985, 7.381618, 7.00012], [12.779346, 13.998778, 9.714873], [14.990657, 13.743647, 8.41481], [5.731521, 1.272778, 7.003061], [9.26375, 12.470037, 9.720085], [11.46264, 12.21731, 8.413237], [10.581567, 14.254032, 7.002425], [22.485348, 10.945314, 9.709666], [7.936886, 10.689931, 8.414653], [23.807659, 12.726583, 7.00273], [20.051966, 8.804319, 16.232086], [20.647412, 10.530758, 14.672358], [20.057301, 8.802823, 13.105373], [3.897551, 5.696327, 16.230119], [4.494577, 7.422117, 14.66811], [3.897299, 5.695464, 13.099069], [17.065609, 9.842403, 16.227801], [18.863741, 5.353211, 14.665443], [17.064323, 9.841679, 13.100207], [17.664978, 6.734923, 16.228188], [18.266069, 8.462637, 14.665719], [17.662431, 6.736688, 13.102866], [14.069663, 10.877161, 16.231518], [14.666396, 12.603408, 14.669398], [14.069507, 10.876817, 13.101471], [14.668569, 7.769326, 16.232405], [15.262845, 9.495838, 14.667748], [14.662514, 7.768038, 13.111422], [11.082661, 11.915109, 16.228836], [12.879536, 7.424387, 14.670936], [11.084027, 11.915852, 13.10176], [11.67901, 8.806299, 16.229241], [12.283056, 10.533269, 14.666079], [11.678455, 8.803957, 13.104052], [15.266665, 4.661023, 16.233779], [15.861631, 6.388773, 14.671889], [15.268554, 4.665734, 13.113691], [15.863597, 1.551044, 16.230987], [16.460183, 3.27808, 14.668754], [15.864349, 1.552512, 13.101176], [12.278381, 5.696413, 16.231264], [14.077722, 1.206569, 14.665727], [12.281306, 5.692858, 13.114579], [12.877207, 2.587109, 16.228689], [13.480617, 4.31482, 14.67114], [12.880067, 2.587999, 13.102765], [9.283492, 6.733242, 16.229471], [9.877129, 8.459535, 14.665969], [9.284113, 6.732837, 13.098775], [9.881752, 3.623591, 16.231557], [10.475933, 5.349586, 14.667831], [9.881965, 3.62269, 13.101347], [6.297034, 7.768541, 16.229524], [8.094523, 3.281339, 14.668534], [6.299186, 7.772987, 13.107048], [6.893318, 4.661768, 16.229655], [7.497201, 6.388832, 14.666145], [6.890398, 4.660919, 13.104766], [10.480785, 0.51494, 16.22956], [11.075443, 2.241682, 14.666068], [10.479297, 0.516631, 13.097994], [19.453282, 11.915095, 16.231551], [20.048597, 13.640194, 14.666811], [19.455671, 11.911627, 13.104366], [7.49209, 1.552578, 16.23179], [17.667322, 11.569835, 14.66554], [7.488345, 1.555356, 13.114871], [16.468167, 12.95109, 16.228986], [8.693141, 0.172659, 14.668235], [16.468302, 12.955648, 13.105698], [4.495182, 2.587442, 16.232044], [5.090185, 4.313356, 14.668004], [4.493578, 2.58315, 13.109368], [13.472206, 13.98629, 16.232458], [5.689178, 1.205233, 14.673765], [13.476855, 13.986388, 13.111513], [18.26247, 3.624728, 16.229348], [11.685975, 13.642382, 14.668283], [18.262076, 3.625516, 13.103311], [2.107806, 0.514829, 16.228738], [2.707807, 2.242568, 14.668351], [2.110204, 0.512457, 13.103679], [8.086601, 12.951436, 16.231656], [0.304574, 0.169514, 14.666796], [8.082271, 12.951472, 13.105451], [8.685644, 9.841747, 16.230819], [9.279839, 11.569963, 14.667871], [8.683826, 9.847303, 13.103764], [21.85171, 13.988514, 16.228551], [6.899407, 9.497891, 14.671865], [21.848306, 13.984741, 13.104356], [22.450905, 10.878305, 16.23361], [23.051611, 12.607688, 14.671216], [22.450181, 10.877914, 13.120623]]}}, "run_times": ["r²SCAN+rVV10 relaxation of a free sheet in VASP, on 8×8 k-points (3 atoms): 278 s on 16 vCPUs (AMD EPYC).", "r²SCAN and HSE06 bands of a free sheet in VASP, on 12×12 k-points (3 atoms): 87 s on 16 vCPUs (Intel Xeon).", "r²SCAN bands of a free sheet with spin–orbit coupling in VASP, on 24×24 k-points (3 atoms): 518 s on 16 vCPUs (AMD EPYC).", "r²SCAN+rVV10 relaxation of a free sheet in VASP, on 5×5 k-points (12 atoms): 887 s on 16 vCPUs (AMD EPYC).", "r²SCAN and HSE06 bands of a free sheet in VASP, on 6×6 k-points (12 atoms): 373 s on 60 vCPUs (Intel Xeon).", "r²SCAN bands of a free sheet with spin–orbit coupling in VASP, on 6×6 k-points (12 atoms): 262 s on 60 vCPUs (Intel Xeon).", "r²SCAN+rVV10 search for the stack's spacing in VASP, on 2×2 k-points (141 atoms): 6,629 s on 60 vCPUs (Intel Xeon).", "r²SCAN+rVV10 relaxation of the stack in VASP, on 2×2 k-points (141 atoms): 17,998 s on 60 vCPUs (AMD EPYC).", "r²SCAN+rVV10 energy and dipole of the stack in VASP, on 2×2 k-points (141 atoms): 2,316 s on 60 vCPUs (Intel Xeon).", "r²SCAN+rVV10 energy and dipole of the stack's lower sheet in VASP, on 2×2 k-points (57 atoms): 1,040 s on 60 vCPUs (AMD EPYC).", "r²SCAN+rVV10 energy and dipole of the stack's upper sheet in VASP, on 2×2 k-points (84 atoms): 2,889 s on 60 vCPUs (AMD EPYC)."]}